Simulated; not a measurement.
{"formula": "NiPS4", "space_group": "P-1", "property": "electronic permittivity and Born charges", "method": {"name": "HSE06 perturbation theory, with the ions held, on the structure from r²SCAN+rVV10, in its magnetic order", "program": "dft", "known_error": "In our tests of HSE06 on 15 magnetic insulators, beside four in which it gave no value or didn't finish, the electronic permittivity was typically 6% from the measured one, and no crystal's mean error was much over 10%, except in two compounds of Eu, whose values were 20 and 51% too high, but no tested crystal was made of layers or chains."}, "notes": ["The indices and the reflectance, at normal incidence, hold well below the gap and above the vibrations, and the polarisability is by Clausius and Mossotti's relation. A single permittivity is a mean over directions, and the single index and the reflectance follow from the mean electronic permittivity. The principal indices are listed lowest first, and the birefringence is their spread.", "Tensors have x along a and y in the plane of a and b, and a Born tensor is that of the atom at its site's listed position, with a row for each direction of the field. An element's sites are numbered in the structure's order.", "The structure's stability wasn't tested in HSE06.", "The remaining notes are on the crystal's structure and ground state.", "r²SCAN's large moments can open a gap in a chalcogenide or pnictide of Fe, Co or Ni that is really a metal, as FeSe is, though a real gap may also be over twice as wide.", "r²SCAN+rVV10 can choose the wrong magnetic order, or give one to a crystal that really has none."], "caution": "Some of these results are doubtful; see the notes after them.", "structure": {"cell": {"a": 5.704, "b": 6.808, "c": 7.842, "alpha": 77.55, "beta": 84.3, "gamma": 77.12}, "sites": [["Ni", "1a", 0, 0, 0], ["Ni", "1h", 0.5, 0.5, 0.5], ["P", "2i", 0.2427, 0.7603, 0.7414], ["S", "2i", 0.0698, 0.2481, 0.1064], ["S", "2i", 0.2142, 0.782, 0.482], ["S", "2i", 0.3251, 1.0005, 0.8202], ["S", "2i", 0.4974, 0.4905, 0.7782]], "relaxed_in": "r²SCAN+rVV10", "starting_structure": "a calculated one from the Alexandria database"}, "values": {"electronic_permittivity": 5.44, "refractive_index": 2.33, "principal_refractive_indices": [1.95, 1.986, 2.927], "birefringence": 0.977, "reflectance_below_the_gap": 0.16, "electronic_polarisability_Å3_per_formula_unit": 20.6, "electronic_permittivity_tensor": [[4.11, -0.86, -0.78], [-0.86, 6.25, 2.16], [-0.78, 2.16, 5.95]], "born_charges_e": [{"site": "Ni1", "mean": 1.01, "tensor": [[0.17, -0.09, 0.02], [0.23, 1.75, 1.02], [0.25, 1.11, 1.1]]}, {"site": "Ni2", "mean": 1.07, "tensor": [[0.35, -0.15, -0.53], [-0.12, 0.94, 1.32], [-0.21, 0.77, 1.93]]}, {"site": "P", "mean": 2.84, "tensor": [[1.39, -1.0, -1.08], [-1.29, 3.76, 2.43], [-1.08, 2.58, 3.37]]}, {"site": "S1", "mean": -0.97, "tensor": [[-0.23, 0.23, 0.28], [-0.02, -1.61, -0.93], [0.01, -1.22, -1.06]]}, {"site": "S2", "mean": -0.99, "tensor": [[-0.48, 0.5, 0.28], [0.61, -1.4, -0.61], [0.36, -0.9, -1.09]]}, {"site": "S3", "mean": -0.88, "tensor": [[-0.63, 0.17, 0.29], [0.46, -1.03, -0.79], [0.52, -0.68, -0.98]]}, {"site": "S4", "mean": -1.04, "tensor": [[-0.31, 0.22, 0.49], [0.19, -1.05, -1.27], [0.18, -0.73, -1.75]]}]}, "ground_state": {"method": "r²SCAN+rVV10", "program": "dft", "energy_above_hull_meV_per_atom": 115, "magnetic_order": "antiferromagnetic"}, "notes_on_the_results": {"notes": ["Those differ slightly, which adds to the error of any difference between the runs, and can by itself fail a check.", "The field's first k-mesh was too coarse, so HSE06's response is from a finer one.", "Where the gap without exact exchange is narrow or closed, as it is here, HSE06's electronic permittivity can be far off."]}, "run_times": {"this_property": ["HSE06 single point (24 atoms, 18 k-points, spin-polarised): 50 s on 16 vCPUs (AMD EPYC).", "HSE06 DFPT permittivity and Born charges with their ground state (24 atoms, 18 k-points, spin-polarised): 2.0 h on 32 vCPUs (Intel Xeon).", "PBEsol+U single point, 5 runs (24 atoms, spin-polarised): from 9 s to 17 s (both of those: 18 k-points) on 16 vCPUs (AMD EPYC), summing to 61 s.", "PBEsol+U single point, 4 runs (24 atoms, 12 k-points, spin-polarised, light settings): 9 to 69 s each on 4 vCPUs (Intel Xeon), summing to 1.9 min.", "PBEsol+U search for the lowest filling of the orbitals, 2 runs (24 atoms, 6 k-points, spin-polarised, light settings): 26 s to 4.2 min each on 4 vCPUs.", "PBEsol+U single point with band energies, 2 runs (24 atoms, 75 k-points, spin-polarised): 20 s (bands at 31 k-points) and 27 s (bands at 146 k-points) on 16 vCPUs (AMD EPYC).", "HSE06 DFPT permittivity and Born charges with their ground state (24 atoms, 75 k-points, further k-points of its own for the field's response, spin-polarised): 2.0 h on 32 vCPUs (Intel Xeon).", "Together these used 127 vCPU-hours."]}}